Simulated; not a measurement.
{"formula": "BiMo2F11", "space_group": "Ibam", "property": "band gap", "method": {"name": "HSE06, without phonons or spin–orbit coupling", "program": "dft", "known_error": "In our one test on a magnet of a 4d or 5d metal HSE06's gap was about 2 eV wider than the measured one, and in 44 magnetic insulators of 3d metals it missed by 0.7 eV on average."}, "notes": ["Whether the gap is direct is judged in the zone of the magnetic cell, which is twice as large as the crystal's primitive cell and folds its bands.", "Spin–orbit coupling, which is left out, may narrow this gap.", "In our tests on 266 insulators with bismuth, it took 0.45 eV off the gap in the median, and up to 1.7.", "Excitations within a partly filled d shell can absorb light far below this gap.", "An atomic sphere holds only a third to three quarters of a 4d or 5d ion's spin.", "The remaining notes are on the crystal's structure and ground state.", "The gap in r²SCAN+U may be too narrow, but a U on Mo or W can also open a gap in a crystal that is really a metal.", "r²SCAN+U can choose the wrong magnetic order, or give one to a crystal that really has none."], "structure": {"cell": {"a": 7.585, "b": 9.803, "c": 10.862}, "sites": [["Bi", "4a", 0, 0, 0.25], ["Mo", "8j", 0.1376, 0.3201, 0], ["F", "4d", 0.5, 0, 0], ["F", "8j", 0.1319, 0.7189, 0], ["F", "16k", 0.0985, 0.19, 0.1387], ["F", "16k", 0.2391, 0.0703, 0.3716]], "relaxed_in": "r²SCAN+U (U = 2.7 eV on Mo)", "starting_structure": "a calculated one from the Alexandria database"}, "values": {"band_gap_eV": 2.87, "gap_type": "direct", "least_direct_gap_eV": 2.87, "band_gap_with_spin_orbit_eV": null, "sizes_of_the_largest_moments_within_atomic_spheres_μB": {"Mo": 1.14}}, "ground_state": {"method": "r²SCAN+U", "program": "dft", "energy_above_hull_meV_per_atom": 14, "band_gap_eV": 2.58, "band_gap_with_spin_orbit_eV": 2.54, "magnetic_order": "antiferromagnetic"}, "notes_on_the_results": {"notes": ["HSE06 with spin–orbit coupling isn't set up here for magnets. The change that the coupling makes in r²SCAN+U would leave a gap of 2.83 eV, but what it does to this partly filled shell there needn't hold in HSE06."]}, "run_times": {"this_property": ["HSE06 single point with band energies, 2 runs (56 atoms, 8 k-points, bands at 5 k-points, spin-polarised): 69 to 72 s each on 32 vCPUs.", "PBEsol+U single point, 2 runs (56 atoms, 4 k-points, spin-polarised): 18 to 21 s each on 4 vCPUs (Intel Xeon).", "PBEsol+U search for the lowest filling of the orbitals (56 atoms, 4 k-points, spin-polarised, light settings): 2.2 min on 16 vCPUs (AMD EPYC).", "Together these used 1.9 vCPU-hours."]}}